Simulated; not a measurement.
{"material": "amorphous Al₀.₇Ta₀.₃O₁.₃₁N₀.₃₃ on GaN", "family": "amorphous insulators on GaN and silicon carbide", "design": {"channel": "GaN", "host": "Al", "guest": "Ta", "share": 0.3, "nitrogen": 0.2}, "what": "band alignment of amorphous Al₀.₇Ta₀.₃O₁.₃₁N₀.₃₃ on GaN(0001)", "method": "The line-up is the mean of 10 stacks in r²SCAN, and the insulator's edges are the median of 6 vibrating cells in dielectric-dependent PBE0. All were quenched with the learned potential PET-MAD. The channel's edges are HSE06's, with spin–orbit coupling. The code is our DFT code, but for the channel's lattice and spin–orbit shift and the permittivity, which are VASP's. The interfaces are abrupt, with no interlayer. A stack has a gap if r²SCAN gives it over 0.3 eV at its one k-point. The others are averaged in, and the barriers are unsound if they are the majority. The optical permittivity is from r²SCAN in VASP.", "check_against_measurements": {"summary": "Barriers for holes were compared with 18 photoemission values from three groups, mostly of simple oxides on GaN. A change of insulator within one group's values was 0.63 eV off, against 1.03 eV for predicting no change, but among the metal oxides alone it was hardly better than predicting no change. Barriers for electrons failed the same check (1.6 eV off, no better than no change), and oxynitrides, the interface's own dipole and the other properties are unchecked.", "properties": {"barrier for holes": {"bar": "missed, with an error in a change of 0.63 eV, where 0.5 was allowed and predicting no change gives 1.03", "least_change_taken_as_resolved": "0.65 eV"}}, "failed": {"barrier for electrons": "an error in a change of 1.63 eV, against a bar of 0.50 and 1.60 for predicting no change"}}, "known_limit": "Against 12 measured cases on GaN and SiC, ten of this method's conduction edges were within about 0.8 eV, as often high as low. MgO's was about 3 eV too low, and that of an oxide of Al and Ti 1.5 eV too high. So a change in the barrier for electrons between insulators was no better than predicting none.", "caveats": ["By our own rule, a cell is partly crystallised if its cations' strongest Bragg peak is over half a perfect crystal's. Glassy ones have 0.15 to 0.4 of it, and some lie between.", "The hybrid's gaps of these glasses can miss those of real films by about 2 eV either way. Silica's is 9.9 eV against a measured 8.9 (Afanas'ev and Stesmans, 2000), and MgO's barriers on GaN are 2.3 eV for holes and 0.1 for electrons, against a measured 1.2 and 2.8 (Supardan and colleagues, 2019)."], "against_photoemission": "This very pair wasn't compared. In the check's Al₂O₃ on GaN, the insulator's conduction edge over the channel's valence edge is 0.13 eV above the median of 3 series of measurements (whose values span 0.8 eV), and the barrier for holes is within 0.1 eV of the median of 2 series of measurements (whose values span 0.8 eV). Nitrogen moves the valence edge, and this design may miss by another amount.", "percent_of_stacks_with_a_gap": 100.0, "channel_gap_ev": 3.154, "values": {"electron_barrier_ev": 1.837, "hole_barrier_ev": 0.436, "insulator_gap_ev": 5.427}, "standard_errors_of_sampling": {"electron_barrier_ev": 0.128, "hole_barrier_ev": 0.116, "insulator_gap_ev": 0.149}, "partly_crystallised_but_counted_with_the_rest": {"stacks": "0 of 10", "cells_of_the_glass": "0 of 6"}, "definitions": "The barrier for holes is the channel's valence edge less the insulator's, and that for electrons is the insulator's conduction edge less the channel's. By our own rule, the glass's valence edge passes over one filled level for every 20 anions, which in oxides usually puts it 0.2 to 0.7 eV under the highest, and with nitrogen can put it further. Its conduction edge passes over up to as many empty levels that are spread over fewer than ten atoms.", "run_times": ["r²SCAN and HSE06 on the channel's crystal in our DFT code (4 atoms): 11 s on 16 vCPUs (Intel Xeon).", "melt, quench and vibrations of the glass with PET-MAD, 6 runs (116 atoms): 1,038 to 3,293 s each on 4 vCPUs (AMD EPYC, Intel Xeon).", "r²SCAN relaxation of the glass in our DFT code, 6 runs (116 atoms): 190 to 523 s each on 16 vCPUs (Intel Xeon).", "levels of the glass in our DFT code, once with HSE06 and twice with dielectric-dependent PBE0, 6 runs (116 atoms): 250 to 415 s each on 16 vCPUs (Intel Xeon).", "melt and quench of the insulator on the channel with PET-MAD, 10 runs (300 atoms): 1,375 to 2,218 s each on 16 vCPUs (AMD EPYC).", "r²SCAN relaxation of the stack in our DFT code, 10 runs (390 atoms): 388 to 850 s each on 16 vCPUs (Intel Xeon)."]}